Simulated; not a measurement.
{"formula": "B6O", "space_group": "Cmcm", "property": "phonon spectrum", "method": {"name": "harmonic phonons by finite displacements in r²SCAN", "program": "The DFT code for the forces and phonopy 4.13 for the interpolation, with our own scripts for the force constants and sums", "known_error": "In our tests of r²SCAN on insulators without moments, the highest optical frequency at Γ, without any longitudinal shift, was typically 1.3% from the measured one (91 crystals) and the entropy at 298 K 1.2% (62), with nine in ten within about 6 and 4%, but one soft polar mode was 30% too low."}, "notes": ["The force constants are from frozen waves at 6 distinct wavevectors, on a superlattice that is at least 10 Å across.", "The LO–TO splitting is from Born charges and ε∞ found by perturbation theory with r²SCAN.", "The sums over the modes are given whether or not the crystal survives to each temperature, and leave out anharmonicity and thermal expansion.", "An instability between the calculated wavevectors could be missed, as could a weak one to a uniform strain.", "The Debye temperature is that of a Debye spectrum with the same mean frequency, and can lie far from the usual one, which rests on the sound waves.", "The dispersion's lines are in the reciprocal axes of the conventional cell, and run from Γ up to the wave that doubles the primitive cell. A point with * is interpolated, which is least sure for the lowest branches, and can make a real mode imaginary. At ζ = 0 the longitudinal modes have their shift for that direction.", "Wavevectors q are in the reciprocal axes of the conventional cell. After ≡ comes the shortest equivalent one.", "The remaining notes are on the crystal's structure and ground state.", "The gap in r²SCAN is typically 20 to 30% too narrow, by our tests."], "structure": {"cell": {"a": 5.372, "b": 8.749, "c": 8.704}, "sites": [["B", "8f", 0, 0.0494, 0.0834], ["B", "8f", 0, 0.2559, 0.0876], ["B", "8g", 0.1653, 0.3242, 0.25], ["B", "8g", 0.1658, 0.9875, 0.25], ["B", "16h", 0.2373, 0.3454, 0.6492], ["O", "8f", 0, 0.3403, 0.561]], "relaxed_in": "r²SCAN", "starting_structure": "a calculated one from the Open Quantum Materials Database"}, "values": {"has_imaginary_modes": false, "highest_frequency_cm-1": 1163, "optical_frequencies_at_gamma_cm-1": [274, 279, 289, 371, 384, 408, 419, 482, 508, 520, 527, 528, 530, 536, 546, 547, 559, 560, 563, 566, 576, 585, 591, 596, 628, 640, 641, 677, 681, 686, 702, 715, 742, 746, 748, 748, 764, 768, 768, 790, 794, 799, 800, 802, 807, 808, 811, 820, 821, 825, 829, 838, 839, 858, 864, 868, 886, 887, 892, 907, 907, 908, 922, 997, 1024, 1037, 1043, 1051, 1063, 1066, 1080, 1083, 1105, 1112, 1124, 1124, 1132, 1141, 1149, 1150, 1152], "frequencies_at_zone_boundary_cm-1": {"q = (0, 0, 1/2)": [160, 160, 170, 170, 272, 272, 381, 381, 389, 389, 478, 478, 511, 511, 525, 525, 531, 531, 568, 568, 579, 579, 581, 581, 590, 590, 615, 615, 619, 619, 684, 684, 724, 724, 738, 738, 746, 746, 756, 756, 779, 779, 781, 781, 785, 785, 801, 801, 810, 810, 819, 819, 828, 828, 836, 836, 847, 847, 887, 887, 894, 894, 900, 900, 923, 923, 1017, 1017, 1031, 1031, 1075, 1075, 1079, 1079, 1103, 1103, 1120, 1120, 1128, 1128, 1144, 1144, 1151, 1151], "q = (1, 0, 0) ≡ (0, 1, 0)": [237, 263, 303, 309, 310, 320, 350, 351, 383, 386, 404, 417, 444, 450, 515, 524, 528, 540, 541, 568, 572, 579, 617, 620, 621, 646, 654, 659, 664, 670, 671, 672, 688, 691, 702, 718, 724, 733, 746, 752, 759, 760, 761, 761, 764, 769, 786, 799, 811, 813, 813, 819, 827, 830, 847, 854, 857, 864, 878, 880, 882, 904, 911, 917, 918, 950, 994, 1023, 1053, 1053, 1056, 1060, 1069, 1077, 1078, 1089, 1108, 1113, 1139, 1139, 1144, 1149, 1153, 1163], "q = (1/2, 1/2, 0)": [259, 271, 290, 317, 327, 328, 376, 381, 408, 422, 437, 462, 470, 498, 508, 515, 542, 553, 562, 571, 581, 597, 600, 610, 619, 624, 625, 628, 629, 652, 656, 665, 672, 682, 691, 698, 726, 734, 744, 749, 757, 760, 766, 779, 779, 784, 790, 800, 803, 811, 811, 812, 812, 823, 830, 851, 853, 874, 880, 882, 890, 897, 897, 911, 935, 944, 1000, 1005, 1029, 1036, 1047, 1048, 1107, 1107, 1108, 1112, 1112, 1124, 1132, 1136, 1144, 1144, 1150, 1155], "q = (1, 0, 1/2) ≡ (0, 1, 1/2)": [273, 273, 308, 308, 309, 309, 347, 347, 380, 380, 408, 408, 436, 436, 536, 536, 539, 539, 570, 570, 575, 575, 607, 607, 635, 635, 641, 641, 658, 658, 674, 674, 679, 679, 687, 687, 749, 749, 750, 750, 757, 757, 773, 773, 791, 791, 792, 792, 811, 811, 820, 820, 825, 825, 842, 842, 852, 852, 888, 888, 889, 889, 915, 915, 929, 929, 1015, 1015, 1038, 1038, 1067, 1067, 1083, 1083, 1087, 1087, 1100, 1100, 1139, 1139, 1144, 1144, 1159, 1159], "q = (1/2, 1/2, 1/2)": [277, 277, 308, 308, 319, 319, 360, 360, 418, 418, 461, 461, 492, 492, 528, 528, 541, 541, 567, 567, 592, 592, 608, 608, 613, 613, 618, 618, 636, 636, 652, 652, 659, 659, 681, 681, 748, 748, 756, 756, 766, 766, 779, 779, 785, 785, 802, 802, 806, 806, 808, 808, 814, 814, 834, 834, 869, 869, 882, 882, 887, 887, 904, 904, 938, 938, 1006, 1006, 1020, 1020, 1076, 1076, 1082, 1082, 1113, 1113, 1121, 1121, 1133, 1133, 1143, 1143, 1152, 1152]}, "dispersion_cm-1": {"(ζ, 0, 0)": {"ζ = 0": [0, 0, 0, 274, 279, 289, 371, 384, 408, 419, 482, 508, 520, 527, 528, 530, 536, 546, 547, 559, 560, 563, 566, 576, 585, 591, 596, 628, 640, 641, 677, 681, 686, 702, 716, 744, 746, 748, 748, 764, 768, 768, 790, 794, 799, 800, 802, 807, 808, 811, 820, 821, 825, 829, 838, 839, 858, 864, 868, 886, 887, 892, 907, 908, 915, 922, 997, 1024, 1037, 1051, 1063, 1066, 1080, 1083, 1105, 1110, 1112, 1124, 1126, 1132, 1141, 1149, 1150, 1152], "ζ = 1/2*": [246, 289, 290, 307, 334, 342, 360, 380, 399, 416, 423, 435, 469, 492, 505, 516, 541, 561, 576, 580, 591, 601, 611, 630, 631, 633, 636, 641, 641, 651, 658, 664, 672, 685, 691, 692, 702, 707, 723, 741, 760, 762, 768, 770, 772, 784, 791, 796, 806, 810, 811, 814, 822, 824, 827, 858, 870, 872, 882, 882, 882, 893, 898, 903, 941, 946, 1001, 1004, 1030, 1037, 1045, 1050, 1107, 1107, 1107, 1111, 1113, 1128, 1136, 1138, 1140, 1142, 1150, 1155], "ζ = 1": [237, 263, 303, 309, 310, 320, 350, 351, 383, 386, 404, 417, 444, 450, 515, 524, 528, 540, 541, 568, 572, 579, 617, 620, 621, 646, 654, 659, 664, 670, 671, 672, 688, 691, 702, 718, 724, 733, 746, 752, 759, 760, 761, 761, 764, 769, 786, 799, 811, 813, 813, 819, 827, 830, 847, 854, 857, 864, 878, 880, 882, 904, 911, 917, 918, 950, 994, 1023, 1053, 1053, 1056, 1060, 1069, 1077, 1078, 1089, 1108, 1113, 1139, 1139, 1144, 1149, 1153, 1163]}, "(0, ζ, 0)": {"ζ = 0": [0, 0, 0, 274, 279, 289, 371, 384, 411, 419, 482, 508, 520, 527, 528, 530, 536, 546, 547, 559, 560, 564, 566, 576, 585, 591, 597, 628, 640, 641, 677, 681, 686, 702, 715, 742, 746, 748, 749, 764, 768, 768, 790, 794, 800, 802, 803, 807, 808, 811, 820, 821, 825, 829, 838, 839, 858, 864, 868, 886, 887, 893, 907, 907, 908, 923, 997, 1024, 1037, 1043, 1051, 1063, 1066, 1081, 1083, 1105, 1112, 1124, 1130, 1132, 1141, 1149, 1152, 1152], "ζ = 1/2*": [158, 161, 226, 268, 314, 341, 363, 379, 404, 420, 431, 451, 452, 461, 461, 518, 535, 541, 553, 569, 592, 607, 616, 623, 625, 629, 634, 637, 644, 646, 654, 656, 683, 687, 689, 705, 715, 750, 760, 763, 767, 774, 780, 788, 792, 794, 800, 802, 809, 809, 816, 826, 826, 828, 842, 847, 858, 866, 872, 883, 884, 893, 895, 906, 931, 935, 995, 1023, 1046, 1054, 1055, 1058, 1060, 1077, 1086, 1094, 1112, 1121, 1131, 1136, 1143, 1148, 1150, 1158], "ζ = 1": [237, 263, 303, 309, 310, 320, 350, 351, 383, 386, 404, 417, 444, 450, 515, 524, 528, 540, 541, 568, 572, 579, 617, 620, 621, 646, 654, 659, 664, 670, 671, 672, 688, 691, 702, 718, 724, 733, 746, 752, 759, 760, 761, 761, 764, 769, 786, 799, 811, 813, 813, 819, 827, 830, 847, 854, 857, 864, 878, 880, 882, 904, 911, 917, 918, 950, 994, 1023, 1053, 1053, 1056, 1060, 1069, 1077, 1078, 1089, 1108, 1113, 1139, 1139, 1144, 1149, 1153, 1163]}, "(0, 0, ζ)": {"ζ = 0": [0, 0, 0, 274, 279, 289, 371, 384, 408, 419, 482, 508, 520, 527, 528, 530, 536, 546, 547, 559, 561, 563, 566, 576, 585, 591, 596, 628, 640, 641, 677, 681, 686, 702, 715, 742, 746, 748, 748, 764, 768, 768, 790, 794, 799, 800, 802, 807, 808, 811, 820, 821, 825, 829, 838, 839, 858, 868, 869, 886, 887, 892, 907, 908, 910, 922, 997, 1024, 1043, 1050, 1063, 1066, 1080, 1083, 1100, 1105, 1112, 1124, 1124, 1132, 1141, 1149, 1150, 1152], "ζ = 1/4*": [83, 87, 142, 227, 241, 335, 355, 385, 399, 437, 441, 504, 515, 520, 524, 524, 531, 546, 552, 565, 569, 573, 575, 576, 586, 592, 611, 628, 628, 643, 650, 700, 709, 711, 720, 744, 744, 746, 747, 765, 766, 771, 787, 791, 792, 798, 801, 808, 811, 814, 818, 820, 828, 829, 832, 836, 849, 861, 876, 888, 891, 893, 904, 904, 916, 923, 1003, 1026, 1037, 1038, 1068, 1074, 1080, 1081, 1099, 1109, 1112, 1124, 1125, 1131, 1141, 1147, 1150, 1152], "ζ = 1/2": [160, 160, 170, 170, 272, 272, 381, 381, 389, 389, 478, 478, 511, 511, 525, 525, 531, 531, 568, 568, 579, 579, 581, 581, 590, 590, 615, 615, 619, 619, 684, 684, 724, 724, 738, 738, 746, 746, 756, 756, 779, 779, 781, 781, 785, 785, 801, 801, 810, 810, 819, 819, 828, 828, 836, 836, 847, 847, 887, 887, 894, 894, 900, 900, 923, 923, 1017, 1017, 1031, 1031, 1075, 1075, 1079, 1079, 1103, 1103, 1120, 1120, 1128, 1128, 1144, 1144, 1151, 1151]}}, "density_of_states": {"bin_width_cm-1": 100, "percent_of_modes": [0, 1, 3, 6, 6, 10, 15, 14, 18, 5, 9, 12]}, "mean_frequency_cm-1": 750, "mean_frequency_by_element_cm-1": {"B": 770, "O": 626}, "debye_temperature_of_the_mean_frequency_K": 1438, "widest_gap_cm-1": 43, "branch_groups": [{"branches": 66, "range_cm-1": [0, 951], "kinetic_energy_percent": {"B": 85, "O": 15}}, {"branches": 18, "range_cm-1": [994, 1163], "kinetic_energy_percent": {"B": 88, "O": 12}}], "zero_point_energy_meV_per_atom": 139.4, "vibrational_free_energy_meV_per_atom": {"50 K": 139, "100 K": 139, "200 K": 138, "298 K": 135, "600 K": 103, "1000 K": 16}, "vibrational_entropy_J_per_K_mol_atoms": {"50 K": 0.0, "100 K": 0.3, "200 K": 2.0, "298 K": 5.0, "600 K": 15.4, "1000 K": 26.0}, "isochoric_heat_capacity_J_per_K_mol_atoms": {"50 K": 0.1, "100 K": 0.9, "200 K": 5.1, "298 K": 10.1, "600 K": 19.0, "1000 K": 22.5}, "isochoric_specific_heat_at_298_K_J_per_g_K": 0.872, "mean_on_site_force_constant_N_per_m": {"B": 414, "O": 440}, "rms_displacement_along_one_axis_at_298_K_Å": {"B": 0.054, "O": 0.055}, "rms_displacement_along_one_axis_at_0_K_Å": {"B": 0.048, "O": 0.046}, "rms_displacement_by_axis_at_298_K_Å": {"B": {"a": 0.053, "b": 0.056, "c": 0.054}, "O": {"a": 0.047, "b": 0.066, "c": 0.05}}}, "measured": ["Measured on B0.857143O0.142857 (alloy, R-3m): heat capacity 10.24 J/(mol K) (298.15 K, calorimetric data of Tsagareishvili et al.).", "Measured on B0.857143O0.142857 (alloy, R-3m): heat capacity 10.24 J/(mol K), or 10.24 J/(K·mol of atoms) (298.15 K, calorimetric data of Tsagareishvili et al.).", "Measured on B0.857143O0.142857 (alloy, R-3m): standard entropy 5.621 J/(mol K) (298.15 K).", "Measured on B0.857143O0.142857 (alloy, R-3m): standard entropy 5.621 J/(mol K), or 5.621 J/(K·mol of atoms) (298.15 K)."], "ground_state": {"method": "r²SCAN", "program": "dft", "energy_above_hull_meV_per_atom": 0, "magnetic_order": "none"}, "notes_on_the_results": {"notes": ["The optical frequencies at Γ are without the shift of the longitudinal modes, which takes none above the highest.", "The zone's boundary is listed only where a wave doubles the cell. The softest mode there has 76% of its kinetic energy on B and 24% on O, and moves the atoms mostly along b."]}, "run_times": {"this_property": ["r²SCAN single point (28 atoms, 128 k-points): 22 s on 4 vCPUs (Intel Xeon).", "r²SCAN single point, 107 runs: from 9 s (28 atoms, 128 k-points) to 31 s (56 atoms, 64 k-points) on 16 vCPUs, summing to 30 min.", "r²SCAN DFPT permittivity and Born charges with their ground state (28 atoms, 81 k-points, further k-points of its own for the field's response): 23 s on 16 vCPUs (AMD EPYC).", "phonopy, phonon spectrum and thermal properties from given force constants (28 atoms): 7 s on 4 vCPUs (AMD EPYC).", "phonopy, phonon density of states from given force constants (28 atoms): 4 s on 4 vCPUs (AMD EPYC).", "phonopy, phonon dispersion from given force constants (28 atoms): 2 s on 4 vCPUs (AMD EPYC).", "Together these used 8.1 vCPU-hours."]}}